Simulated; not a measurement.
{"formula": "SnBrCl", "space_group": "Pnma", "property": "orbital make-up of the electronic states", "method": {"name": "r²SCAN+rVV10, with Löwdin's projections of the states", "program": "our DFT code", "known_error": "In our tests on 61 crystals, our DFT code and VASP agreed within 0.05 eV on a centre and 1 point on a share nine times in ten, but another choice of orbitals often changes a share by 10 to 60% of itself, and typically moves a centre by 0.1 eV, or by 0.3 for an early metal's d and 0.7 for a metal's p."}, "notes": ["Our DFT code projects the states on free atoms' orbitals, made orthogonal by Löwdin's method, and our own script averages over energy, so counts and shares are approximate.", "A shell's centre is the mean energy of the middle 80% of its filled states, over all its element's atoms, and its marks are the means around their 10% and 90% points. Its count includes its share of the bonds, so a formally empty shell has one too.", "Energies are from the valence-band top, and states are counted down to −17 eV. A shell may have gaps between its marks, so its centre is a mean and needn't be a level. Weight in a distant band can pull a mark far out, and the centre too.", "The shares of the highest filled and the lowest empty state are means over any states that are degenerate with them. Those within 0.3 eV can differ, since a flatter band nearby can outweigh that state.", "The rest of the states lies in shells that aren't named, such as most elements' outer s, or in no orbital, as between the atoms.", "These states are calculated without spin–orbit coupling, which would split Br 4p and Sn 5p.", "The remaining notes are on the crystal's structure and ground state.", "The gap of a halide in r²SCAN+rVV10 is typically 25 to 35% too narrow, by our tests."], "structure": {"cell": {"a": 8.3, "b": 4.18, "c": 9.817}, "sites": [["Sn", "4c", 0.1406, 0.25, 0.162], ["Br", "4c", -0.0038, 0.25, 0.6736], ["Cl", "4c", 0.3489, 0.25, 0.445]], "relaxed_in": "r²SCAN+rVV10", "starting_structure": "a calculated one from the Materials Cloud three-dimensional crystals database, as copied in the data set Massive Atomic Diversity"}, "values": {"filled_shells": {"Sn 5s": {"electrons_per_atom": 1.9, "centre_eV": -4.6, "lower_mark_eV": -7.2, "upper_mark_eV": -0.3}, "Sn 5p": {"electrons_per_atom": 1.4, "centre_eV": null, "lower_mark_eV": null, "upper_mark_eV": -1.1}, "Br 4p": {"electrons_per_atom": 5.3, "centre_eV": -1.88, "lower_mark_eV": -4.0, "upper_mark_eV": -0.6}, "Cl 3p": {"electrons_per_atom": 5.4, "centre_eV": -2.7, "lower_mark_eV": -4.9, "upper_mark_eV": -1.1}}, "shares_within_0.3_eV_of_the_valence_band_top_percent": {"Br 4p": 40, "Sn 5s": 30, "Cl 3p": 22, "Sn 5p": 7, "the rest": 1}, "shares_within_0.3_eV_of_the_conduction_band_bottom_percent": {"Sn 5p": 75, "Br 4p": 7, "Cl 3p": 2, "Sn 5s": 2, "the rest": 13}, "shares_of_the_highest_filled_state_percent": {"Br 4p": 40, "Sn 5s": 29, "Cl 3p": 24, "Sn 5p": 7}, "shares_of_the_lowest_empty_state_percent": {"Sn 5p": 79, "Br 4p": 6, "Cl 3p": 2, "Sn 5s": 1, "the rest": 12}}, "ground_state": {"method": "r²SCAN+rVV10", "program": "our DFT code", "energy_above_hull_meV_per_atom": 0, "magnetic_order": "none"}, "notes_on_the_results": {"notes": ["Part of Sn 5p lies far down, among the s bands, which pull its lower mark down to −14.7 eV, and can pull its centre too, which comes out at −4.34 eV, so neither is given as a value."]}, "run_times": {"this_property": ["Our DFT code, r²SCAN+rVV10 single point with density of states (12 atoms, 54 k-points, 546-point k-mesh for the density of states): 20 s on 16 vCPUs (AMD EPYC)."]}}